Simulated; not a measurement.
{"formula": "FePO4", "space_group": "Pbca", "property": "Bader charges", "method": {"name": "r²SCAN+U (U = 2.5 eV on Fe), with Bader's analysis of the density", "program": "our DFT code", "known_error": "In our tests on over 100 crystals, our DFT code's and VASP's mean charges of an element differed by 0.01 e in the median, and by about 0.3 e at most, in perchlorates, where our DFT code's match a calculation with all the electrons."}, "notes": ["A Bader charge is not an oxidation state: in a salt it's usually smaller, and in an alloy it also counts how the atoms share the space.", "Our own script averages the atoms' charges, and gives any maximum of the density on a bond between two like atoms of a non-metal or metalloid to those atoms.", "The remaining notes are on the crystal's structure and ground state.", "A real form can lie above another if it is made at high pressure or temperature. DFT can also misrank two forms, as r²SCAN puts rutile above anatase, and hcp Co above bcc.", "In our tests on oxides, the gap in r²SCAN with a U missed measured ones by 0.5 eV on average, and was about as often too wide as too narrow.", "r²SCAN+U can choose the wrong magnetic order, or give one to a crystal that really has none."], "caution": "The crystal's structure or ground state is in some doubt; see the notes after the results.", "structure": {"cell": {"a": 8.724, "b": 9.284, "c": 9.416}, "sites": [["Fe", "8c", 0.0688, 0.2126, 0.1015], ["P", "8c", 0.1179, 0.6166, 0.6774], ["O", "8c", 0.0202, 0.1578, 0.9161], ["O", "8c", 0.1029, 0.6954, 0.8199], ["O", "8c", 0.1178, 0.0463, 0.204], ["O", "8c", 0.2325, 0.1586, 0.6033]], "relaxed_in": "r²SCAN+U (U = 2.5 eV on Fe)", "starting_structure": "a measured one from the Crystallography Open Database"}, "values": {"mean_charges_e": {"Fe": 1.98, "P": 3.9, "O": -1.47}, "mean_basin_volumes_Å3": {"Fe": 9.8, "P": 2.8, "O": 18.2}}, "ground_state": {"method": "r²SCAN+U", "program": "our DFT code", "energy_above_hull_meV_per_atom": 30, "magnetic_order": "antiferromagnetic"}, "notes_on_the_results": {"notes": ["The basins leave out 10% of the cell, where the density is under 0.001 electrons per bohr³.", "The remaining notes are on the crystal's structure and ground state.", "The crystal lies 30 meV per atom above another structure of this formula, one from the Materials Project in space group P-1.", "Another structure of this formula, a measured one (COD 1518115) in space group P3_121, lies 13 meV per atom below the crystal."]}, "run_times": {"this_property": ["Our DFT code, r²SCAN+U single point with Bader charges (48 atoms, 54 k-points, spin-polarised): 1.9 min on 16 vCPUs (AMD EPYC)."]}}